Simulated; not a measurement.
{"formula": "Cr2Ni6Rh", "space_group": "Fmmm", "property": "magnetocrystalline anisotropy and orbital moments", "method": {"name": "r²SCAN with spin–orbit coupling, in the projected form, by second variation, summed by tetrahedra", "program": "dft", "known_error": "On 20 ferromagnetic metals in our tests, given their measured structures and orders, it had the measured easy direction for 16 and the anisotropy constant within a factor of two for 10, but another order can reverse its sign. r²SCAN has no unique form for spins that can tilt. On 60 random magnets with small cells, in the DFT code but with smearing, older PAW data and coarser k-meshes, the spin–orbit part in its multicollinear form, which we trust less, differed from the projected form's by a median of 21%, and had the other sign for 6. In the projected form, second variation came within 10% of self-consistent runs for 56 of the 58 of those that had both."}, "notes": ["The anisotropy is for 0 K, and includes the dipolar energy. We haven't tested the orbital moments against measurements.", "The remaining notes are on the crystal's structure and ground state.", "r²SCAN puts the magnetic metals Cr, Fe and Co too low in energy beside many of their compounds, so one that has been made can seem unstable, most of all where that element is among its competing phases.", "r²SCAN can give a metal moments that are too large, or that the real one lacks, and can choose the wrong order."], "caution": "Some of these results are doubtful; see the notes after them.", "values": {"anisotropy_constant_MJ_per_m3": 0.039, "anisotropy_energy_meV_per_magnetic_atom": 0.0042, "easy_axis": "c", "hard_axis": "b", "direction_is_clear_of_the_k_point_error": false, "spin_magnetisation_T": 0.37, "orbital_moments_μB": {"spins along c": {"Cr": 0.008, "Ni1": 0.044, "Ni2": 0.04, "Rh": 0.011}, "spins along a": {"Cr": 0.011, "Ni1": 0.036, "Ni2": 0.033, "Rh": 0.009}}}, "structure": {"cell": {"a": 3.578, "b": 10.735, "c": 10.698}, "sites": [["Cr", "8h", 0, 0.3341, 0], ["Ni", "8i", 0, 0, 0.3272], ["Ni", "16m", 0, 0.1683, 0.1692], ["Rh", "4a", 0, 0, 0]], "relaxed_in": "r²SCAN", "starting_structure": "a calculated one from the Alexandria database"}, "ground_state": {"method": "r²SCAN", "program": "dft", "energy_above_hull_meV_per_atom": 57, "magnetic_order": "ferrimagnetic"}, "notes_on_the_results": {"notes": ["In the calculated order, spins are parallel out to 2.47 Å, and opposed in all of the Cr–Cr pairs at 2.54 Å and in 2/3 of the Cr–Ni2 pairs at 2.54 Å. That leaves out the Ni atoms with smaller moments. An element's sites are numbered as they come in the structure. The real crystal's pattern can be another.", "Spin–orbit coupling is added to the collinear state by second variation. In r²SCAN the spin moments within atomic spheres are Cr 2.55 and −2.59; Ni1 0.62 and 0.59; Ni2 0.58 and 0.49; Rh 0.45 and 0.10 μB. The magnetic atoms are taken to be those of Cr, Ni1 and Ni2.", "The easiest direction comes out as c. Spins along a cost 0.0042 meV per magnetic atom more, and along b, the hardest, 0.0209. The barrier between the first two is K = 0.039 MJ/m³, to within about 0.050 from the k-points and how they are summed. K is too near its error, so which direction is easier isn't settled.", "In meV per magnetic atom, the energy along a less that along c is made of +0.0059 from spin–orbit coupling in second variation with smearing, −0.0055 from removing the smearing and +0.0038 from the dipolar fields between the atoms (without a sample's shape). Half the change in each element's spin–orbit energy is Cr −0.0157, Ni +0.0202, Rh +0.0018. That splits what two elements cause together equally between them, and would add up to the first part if second order were exact. The shares leave out what removing the smearing adds, so they are at best a rough guide to which element causes the anisotropy.", "Orbital moments are means over a site's atoms, projected on orthogonalised (Löwdin) atomic orbitals, in second variation, and positive where parallel to the atom's spin.", "The anisotropy field 2|K|/M would be 0.268 T and the hardness 0.61, but no field, magnetic hardness or energy product is given as a value, since K's sign isn't settled.", "The elements' parts nearly cancel, so second variation may be far off a self-consistent result.", "The dipolar part is summed over the spin density of the run without spin–orbit coupling. It leaves out each atom's field on itself, taking an atom to be all the points that lie nearest to it. With touching spheres as the atoms, it would be +0.0042 meV per magnetic atom, in place of +0.0038.", "In its projected form, r²SCAN sees the spin density only along the direction that is being tested, so a tilt of the spins away from that direction has no exchange field.", "The finest k-mesh has 1,728 points. The directions' energies are summed on it by tetrahedra, which have no smearing but converge more slowly with the k-mesh. The density, the spin and orbital moments and the elements' shares have a Gaussian smearing of 0.1 eV. The PAW data and the cutoff, of 528 eV, are the defaults of the DFT code."]}, "run_times": {"this_property": ["r²SCAN single point (18 atoms, 216 k-points, spin-polarised): 77 s on 8 vCPUs (Intel Xeon).", "NumPy and SciPy, dipolar sum over the spin density: 14 s on 8 vCPUs (Intel Xeon).", "r²SCAN single point with force-theorem magnetic anisotropy, continued from the converged state (18 atoms, 216 k-points, 1,728-point k-mesh for the non-self-consistent bands, spin-polarised): 14 min on 8 vCPUs (Intel Xeon).", "Together these used 2.1 vCPU-hours."]}}